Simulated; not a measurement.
{"formula": "ZrAu2", "space_group": "P6/mmm", "property": "plasma frequency and Fermi velocity", "method": {"name": "r²SCAN", "program": "The DFT code and BoltzTraP2 26.3.1", "known_error": "In our tests on 28 metals, its plasma frequencies missed the measured ones by 13% in the median and were mostly too high, most of all in the magnets Fe and FeSn, at 1.7 and 2.6 times the measured."}, "notes": ["BoltzTraP2 interpolated the bands from 288 irreducible k-points. The sums over the Fermi surface are at 300 K, without spin–orbit coupling. The plasma frequency is Drude's, unscreened. All electrons are taken to have one mean free path λ, which isn't calculated. Correlations that make electrons heavier are left out."], "caution": "The crystal's structure or ground state is in some doubt; see the notes after the results.", "structure": {"cell": {"a": 4.709, "c": 2.893}, "sites": [["Zr", "1a", 0, 0, 0], ["Au", "2d", "1/3", "2/3", 0.5]], "relaxed_in": "r²SCAN", "starting_structure": "a calculated one from the Alexandria database"}, "values": {"plasma_frequency_eV": 5.56, "rms_fermi_velocity_1e5_m_per_s": 6.25, "resistivity_times_mean_free_path_1e-16_ohm_m2": 10.6, "lowest_plasma_frequency_eV": 5.03, "highest_plasma_frequency_eV": 6.49, "resistivity_times_mean_free_path_along_best_axis_1e-16_ohm_m2": 7.56, "resistivity_times_mean_free_path_along_worst_axis_1e-16_ohm_m2": 13.2}, "ground_state": {"method": "r²SCAN", "program": "dft", "energy_above_hull_meV_per_atom": 68, "magnetic_order": "none"}, "notes_on_the_results": {"notes": ["The plasma frequency is 5.03 eV in the ab plane and 6.49 along c, with a root mean square of 5.56. On their own k-mesh, these sums have 0.56 states per eV and atom at the Fermi level.", "The resistivity times λ is 13.2 × 10⁻¹⁶ Ω m² in the ab plane and 7.56 along c, with a harmonic mean of 10.6.", "The remaining notes are on the crystal's structure and ground state.", "The crystal lies 68 meV per atom above another structure of this formula, one from the Materials Project in space group I4/mmm."]}, "run_times": {"this_property": ["r²SCAN single point with band energies, 3 runs (3 atoms, 1,134 k-points): from 9 s (bands at 126 k-points) to 16 s (bands at 320 k-points) on 4 vCPUs (Intel Xeon), summing to 34 s.", "BoltzTraP2, band interpolation and Boltzmann transport, 2 runs (3 atoms, 3 bands): 10 s (126 irreducible k-points) and 12 s (288 irreducible k-points) on 4 vCPUs (AMD EPYC).", "Together these used 3.7 vCPU-minutes."]}}